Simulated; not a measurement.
{"property": "XPS core-level shifts at a defect", "host": "Hf₀.₅Zr₀.₅O₂ in hafnia's polar orthorhombic form, with Hf and Zr in alternate (001) planes", "formula": "HfZrO4", "space_group": "Pc", "defect": "Si on a site of Hf next to a vacancy of O", "symbol": "Si_Hf–v_O(0)", "charge": 0, "series": ["Core-level shifts of Si in Hf₀.₅Zr₀.₅O₂ in hafnia's polar orthorhombic form, with Hf and Zr in alternate (001) planes", "Core-level shifts of the host's atoms around a guest on a site of Hf next to a vacancy of O in Hf₀.₅Zr₀.₅O₂ in hafnia's polar orthorhombic form, with Hf and Zr in alternate (001) planes"], "method": "Every value is calculated by DFT, and not measured, in the plane-wave PAW program VASP 6.6.1. The cell has 144 sites, on a lattice from r²SCAN in our DFT code, with one mean-value k-point, a cutoff of 410 eV and the PAW files Hf_sv_GW, O, Si_GW and Zr_sv. The start is the lowest state of this charge in an earlier search of many sites, shapes and spins, in r²SCAN and HSE06. Its relaxation is in the meta-GGA r²SCAN, as a closed shell. That state's bonds, charges and core levels are used to choose at most three atoms, within 5.5 Å of the defect. On that structure, r²SCAN, the screened hybrid HSE06 and the GGA PBEsol give each one's binding energy as the difference of two total energies (ΔSCF), without and with a whole core hole. Its electron leaves the cell, the valence electrons relax, and the atoms and the other core electrons are held. The hole has no spin, and there is no spin–orbit coupling. Such an energy holds a constant of the PAW file, so only its shift is given, from a reference in the same supercell. Our own code aligns each cell with the perfect one by its far atoms' core levels, and takes out the potential of a charged defect's images, as Kumagai and Oba's point charges (Phys. Rev. B 89, 195205) in the crystal's calculated static permittivity. Bader charges are from critic2, with the smooth valence density summed in the whole density's basins, so they can differ from all-electron ones. The warm-ups start from neutral atoms' density, which in a charged cell draws a harmless warning from VASP's mixer (BRMIX).", "definitions": "A positive shift is to a higher binding energy. It's that between two peaks of one sample, with one Fermi level, in the limit of few defects. A defect that moves the Fermi level also moves all the peaks together, which isn't counted. A charged defect's own potential is counted, with no screening by free carriers or by a nearby defect of the other sign. The initial-state part is from the Kohn–Sham core level in the ground state, and the screening part is the rest, which is negative where the electrons screen the hole better than at the reference. The final state is the one that an SCF with a closed shell reached, and there are no satellites, widths or intensities. Few atoms lie beside a dilute defect, so a shift doesn't show that its peak could be seen. A small v is a vacancy.", "lab_check": "This method missed its lab check, whose mark was a mean miss of 25%. On 36 shifts of a host's atom with one or two known bonds changed, r²SCAN's mean miss was 0.63 eV, or 56% of the measured shifts' mean size (59% in HSE06 and 52% in PBEsol). Of the 34 that were measured at 0.3 eV or more, it gave 33 the right sign and 1 almost no shift, but it gave the smaller shift of Si–H in silicon the wrong sign. All are lines of O, C, Si, Ge or As, so no metal's line was checked, and none was measured at a lone defect in a bulk crystal. They are of the same bond at a surface, at an interface or in a film, where its strain, screening and charge differ. Our shift was too large in 13 of the 14 where our defect was charged (mostly O–H), and too small in 15 of the 22 where it was neutral. On 6 shifts between two forms of a guest, mostly in heavily doped or implanted samples, r²SCAN's mean miss was 2.55 eV (89%), with every sign right. Most of that miss is from two shifts in SiO₂ between forms of opposite charge, which it made about 2.5 times too large.", "known_error": "In our tests in r²SCAN, a cell about twice as large moved 35 shifts at 16 charged defects by a mean 0.02 eV (1.5% of their mean size) and at most 0.08, and 12 shifts at 6 neutral ones by a mean 0.04 eV (6%) and at most 0.15, at a deep defect in silicon. A cutoff of 600 eV with harder PAW files for the light elements moved 20 shifts by a mean 0.01 eV (0.7%). Like atoms' core levels in the perfect cells differ by up to 0.04 eV, and mostly by under 0.01, so a shift of under 0.1 eV means little. Searching 61 defects again, with three times the random moves, found a lower state at 7 of their 183 stable charges (4%).", "notes": ["In our tests on a few gas molecules, the frozen core of this PAW file for Si made Si 2p shifts about 10% larger than all-electron ΔSCF's in PySCF with bonds to F or Cl, and about 20% with bonds to O.", "In our tests on a few gas molecules, this PAW file for Hf, with its frozen core, made Hf 4f shifts from the HfO₂ molecule's line about 0.3 eV (19%) larger than all-electron ΔSCF's in PySCF."], "lines": [{"line": "Si 2p", "atom": "Si1", "which": "the defect's own Si", "neighbours_in_r²SCAN": "3 O at 1.69 to 1.84 Å and 1 Hf at 2.92 Å", "Bader_charge_in_r²SCAN_e": 1.79, "against": "the line of Si_Hf(0) in the same crystal", "shift_eV": {"r²SCAN": -1.51, "HSE06": -1.48, "PBEsol": -1.29}, "agreement_between_methods": "The three methods agree on the sign. They span 0.22 eV, or 15% of their mean size.", "parts_in_r²SCAN_eV": {"initial_state": -0.89, "screening": -0.62}, "alignment_and_images_included_in_r²SCAN_eV": -0.04, "reference_sites_in_r²SCAN": [{"neighbours": "4 O at 1.62 to 1.71 Å and 1 Zr at 2.93 Å", "Bader_charge_e": 3.17}]}, {"line": "O 1s", "atom": "O2", "which": "the O whose bonds the defect changes most, or one of several such, which is on or near a site of its own, 1.7 Å from the nearest part of the defect", "neighbours_in_r²SCAN": "1 Si at 1.69 Å and 2 Zr at 2.12 to 2.25 Å", "Bader_charge_in_r²SCAN_e": -1.49, "against": "the line of O on the same kind of site in the perfect crystal", "shift_eV": {"r²SCAN": 0.81, "HSE06": 0.81, "PBEsol": 0.75}, "shift_from_the_mean_line_of_all_its_sites_eV": {"r²SCAN": 0.59, "HSE06": 0.57, "PBEsol": 0.53}, "agreement_between_methods": "The three methods agree on the sign. They span 0.06 eV, or 8% of their mean size.", "parts_in_r²SCAN_eV": {"initial_state": 0.57, "screening": 0.24}, "alignment_and_images_included_in_r²SCAN_eV": -0.09, "reference_sites_in_r²SCAN": [{"share": 0.25, "neighbours": "2 Hf at 2.12 to 2.24 Å and 2 Zr at 2.15 to 2.26 Å", "Bader_charge_e": -1.34, "shift_from_the_mean_eV": 0.21}, {"share": 0.25, "neighbours": "2 Hf at 2.13 to 2.25 Å and 2 Zr at 2.13 to 2.26 Å", "Bader_charge_e": -1.34, "shift_from_the_mean_eV": 0.23}, {"share": 0.25, "neighbours": "2 Hf at 2.04 to 2.13 Å and 1 Zr at 2.17 Å", "Bader_charge_e": -1.32, "shift_from_the_mean_eV": -0.22}, {"is_this_atom's": true, "share": 0.25, "neighbours": "2 Zr at 2.04 to 2.16 Å and 1 Hf at 2.13 Å", "Bader_charge_e": -1.32, "shift_from_the_mean_eV": -0.22}]}, {"line": "Hf 4f", "atom": "Hf5", "which": "the Hf whose bonds the defect changes most, or one of several such, which is on or near a site of its own, 2.2 Å from the nearest part of the defect", "neighbours_in_r²SCAN": "6 O at 2.01 to 2.26 Å and 1 Si at 2.92 Å", "Bader_charge_in_r²SCAN_e": 2.56, "against": "the line of Hf in the perfect crystal", "shift_eV": {"r²SCAN": 0.0, "HSE06": 0.03, "PBEsol": 0.01}, "agreement_between_methods": "The three methods agree that it's within 0.1 eV of zero. They span 0.03 eV.", "parts_in_r²SCAN_eV": {"initial_state": 0.15, "screening": -0.15}, "alignment_and_images_included_in_r²SCAN_eV": -0.09, "reference_sites_in_r²SCAN": [{"neighbours": "7 O at 2.04 to 2.25 Å", "Bader_charge_e": 2.66}]}], "structure_in_r²SCAN": {"shape": "One Si lies between the sites, with 3 O at 1.69 to 1.84 Å and 1 Hf at 2.92 Å. A 3-fold site of O is empty, 1.70 Å from the Si. A 7-fold site of Hf is empty, 1.22 Å from the Si. The two empty sites are 2.04 Å apart. The empty site of O is of kind 3 of 4, which has 2 Hf at 2.04 to 2.13 Å and 1 Zr at 2.17 Å in the perfect crystal.", "largest_force_eV_per_Å": 0.03, "triplet_above_the_closed_shell_at_this_structure_and_k_point_eV": 2.68, "nearest_and_most_shifted_atoms": {"columns": "atom, x, y and z (Å from the defect's middle), Bader charge (e), and initial-state shift (eV; Hf 4f, O 1s, Si 2p and Zr 3d) from its own site in the perfect crystal, or for one of the defect's own atoms from its reference", "rows": ["Si1 -0.226 -0.118 0.668 +1.79 -0.89", "O2 0.974 0.220 1.813 -1.49 +0.57", "O3 -0.834 -1.620 1.215 -1.49 +0.54", "O4 -1.445 0.782 1.713 -1.49 +0.93", "Hf5 -2.190 1.953 0.029 +2.56 +0.15", "Zr6 0.334 1.935 -2.597 +2.63 +0.19", "O7 2.293 0.389 -0.878 -1.27 -0.54", "O8 -1.017 3.073 -1.228 -1.36 +0.35", "O9 1.778 -2.310 -1.323 -1.29 -0.75", "O10 1.859 -2.250 1.387 -1.28 -0.48", "O11 -1.180 -1.934 -1.361 -1.28 -0.47", "O12 -2.931 0.238 -0.704 -1.33 +0.18", "O13 -1.496 0.935 -3.181 -1.34 +0.01", "O14 1.576 2.956 -1.238 -1.34 +0.09", "Zr15 0.262 2.021 2.671 +2.66 +0.24", "O16 1.094 0.241 -3.328 -1.30 -0.04"]}, "references": {"Si_Hf(0)": "One Si lies between the sites, with 4 O at 1.62 to 1.71 Å and 1 Zr at 2.93 Å. A 7-fold site of Hf is empty, 1.30 Å from the Si."}, "primitive_cell_Å": ["0.0000 5.0511 0.0000", "-0.0077 0.0000 5.0781", "5.2654 0.0000 -0.0080"], "supercell_matrix": [[-2, 1, -1], [1, -2, -1], [-1, -2, 1]], "nearest_image_Å": 12.5}, "run_times": ["r²SCAN relaxation in VASP, with core levels and a triplet's single point, 2 runs (143 to 144 atoms): 950 to 1,150 s each on 16 vCPUs (AMD EPYC).", "r²SCAN relaxation of the perfect cell in VASP, with core levels (144 atoms): 748 s on 16 vCPUs (AMD EPYC).", "r²SCAN single point in VASP, and its Bader charges in critic2, 3 runs (143 to 144 atoms): 155 to 253 s each on 16 vCPUs (AMD EPYC, Intel Xeon).", "r²SCAN single points without a core hole and with each, in VASP, from a semilocal warm-up, 4 runs (143 to 144 atoms): 381 to 1,071 s each on 16 vCPUs (AMD EPYC).", "HSE06 single point without a core hole, in VASP, from a semilocal warm-up, 3 runs (143 to 144 atoms): 1,209 to 1,792 s each on 16 vCPUs (AMD EPYC, Intel Xeon).", "HSE06 single point with a core hole, in VASP, from a semilocal warm-up, 9 runs (143 to 144 atoms): 953 to 2,011 s each on 16 vCPUs (AMD EPYC, Intel Xeon).", "PBEsol single points without a core hole and with each, in VASP, from a semilocal warm-up, 4 runs (143 to 144 atoms): 208 to 542 s each on 16 vCPUs (AMD EPYC).", "PBEsol single point without a core hole, in VASP, from a semilocal warm-up (144 atoms): 122 s on 16 vCPUs (AMD EPYC)."]}